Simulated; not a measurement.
{"film": "amorphous In–Ga–Zn oxide (In:Ga:Zn = 1:4:1)", "defect": "an oxygen vacancy", "method": "Plane-wave PAW DFT in VASP 6.6.1, with the potentials In_d, Ga_d_GW, Zn, O and H, at 450 eV, in a periodic amorphous cell of about 72 metal atoms, made self-consistent at the one k-point (¼, ¼, ¼). Each run begins with a rough one in PBEsol, which in a charged cell gives a BRMIX warning, as it starts from neutral atoms. Every run is a single point at a structure that r²SCAN relaxed in our DFT code, in a cell that a learned potential had quenched. A defect's structure is a minimum from a search about one site. It needn't be the lowest there, nor its charge the stable one. The cell has one defect for about 100 O, and a uniform background cancels any charge. Its O are matched to the perfect film's by the least movement, which also names any vacant site, and a distance from the defect is from the nearest of that site and its H. r²SCAN and LAK are meta-GGAs, and HSE06 is a screened hybrid. A quadrupole coupling, as NMR sees it, is C_Q = eQV_zz/h, where V_zz is the largest principal value in size of the electric field gradient at the nucleus, with the atoms at rest and no spin. η is that tensor's asymmetry, from 0 to 1, and near 1 the sign of C_Q means little. Q is 2.85783 for ²H, −25.58 for ¹⁷O, 772 for ¹¹⁵In, 107 for ⁷¹Ga and 122 for ⁶⁷Zn, in mb (Pyykkö, Mol. Phys. 116, 1328, 2018), the last good to 8%. The cores are frozen, so their polarisation is left out. The atoms described are any H, any hydroxyl's O, the nearest metal to any H on metal and, where electrons are trapped, the nearby metal or pair of metals whose spheres gain most s electrons in r²SCAN. Beside an H, those must also match the metals that hold the electrons in our DFT code. If that leaves no O or no metal, the most changed one is added, which is that within 4 Å whose 1s level the defect moves most, up or down. In, Ga and Zn count as bonded to O within 2.65, 2.35 and 2.5 Å, and to H within 2.45, 2.2 and 2.25, and H to O within 1.3.", "film's_making": "The film is modelled by 8 cubic, periodic and stoichiometric cells of 174 atoms, with no surface and no hydrogen of their own. A learned potential cooled each from a melt, at 10 K/ps from 1,900 to 700 K, at no pressure. r²SCAN relaxed the cells to zero pressure, though a cube keeps a shear stress of about 1 GPa, and aged them: it put a vacancy (neutral, and +2) or a proton at each O, or a hydride beside each metal atom, relaxed, undid that and relaxed again, and kept any form that was over 0.04 eV lower with no O–O or metal–metal bond. A wider search can still find lower ones. A sputtered or ALD film isn't made so, and its structure may differ.", "known_errors": "Against PySCF's r²SCAN with all electrons in 11 small molecules, the gradients at In, Ga and Zn were on average 10 to 12% too small with the usual potentials, and 2 to 4% with semicore ones, which free the next s and p shells. With either they were about 4% too small at O, and 3% too large at H. In four cells of amorphous InGaZnO₄, semicore potentials raised In's by 10%, Ga's by 9% and Zn's by 4%. No value here is corrected for that. In five defects' cells with the usual potentials, a cutoff of 600 eV or four k-points moved an element's in r²SCAN by under 1% on average. No larger cell was tried, and no second code has repeated a film.", "lab_check": "Against seven measured couplings of Zn, Ga and O in crystalline oxides and hydroxides, r²SCAN's median miss was 20%, which misses our bar of 15%, LAK's 20% and HSE06's 18%. r²SCAN's were 20 to 26% too small at three Ga, 43% at the one Zn, and up to 17% too large at three O. With semicore potentials, which we tried afterwards, its median miss was 18%. We found none at In or H, or in a film.", "series": "Quadrupole couplings: oxygen vacancies in amorphous In–Ga–Zn oxide (In:Ga:Zn = 1:4:1)", "cell": {"name": "cell 3, site 72", "atoms_with_no_defect": "In12 Ga48 Zn12 O102", "side_Å": 12.95, "film's_density_g/cm³": 5.53}, "charge": "0", "metals_about_the_vacant_site_in_the_perfect_film": "Ga3", "atoms_within_4_Å_of_the_defect_or_described_below,_by_their_numbers_in_this_cell,_xyz_in_Å": "the vacant site: 0.00 0.00 0.00; Ga 13: -0.14 1.19 0.34; Ga 47: 1.43 -0.61 0.74; O 154: -2.00 1.06 -0.27; O 132: 1.26 2.45 -0.10; O 113: -0.20 1.87 2.11; O 142: -1.41 -0.96 -2.27; O 111: 0.87 -1.68 2.26; Ga 58: -2.74 -0.39 -1.18; O 120: 2.95 0.17 -0.68; O 137: 2.14 -2.24 -0.05; Zn 71: 2.12 0.27 -2.31; O 86: 2.65 0.40 1.85; O 151: 0.78 1.32 -3.05; Ga 19: -0.64 0.28 -3.45; O 100: -2.23 -0.28 2.74; Zn 60: 1.69 1.93 2.71; O 140: -3.51 -1.44 0.07; Ga 54: -1.23 1.17 3.42; O 147: 1.86 -1.55 -3.03; Ga 12: 1.86 -2.91 -1.79; In 7: 3.42 1.99 0.28", "nuclei": [{"nucleus": "¹⁷O of atom 154", "is": "the most changed O within 4 Å", "neighbours_(and_how_many_O_each_metal_has)": "Ga at 1.86 Å (4 O), Ga at 1.96 Å (3 O), In at 2.14 Å (6 O)", "from_the_defect_Å": 2.28, "in_the_perfect_film": "Ga at 1.86 Å (4 O), Ga at 1.97 Å (5 O), In at 2.06 Å (5 O)", "moved_from_there_Å": 0.25, "in_the_perfect_film_in_r²SCAN": {"C_Q_MHz": 4.18, "η": 0.6}, "C_Q_MHz": {"r²SCAN": 5.51, "LAK": 5.17, "HSE06": 5.71}, "η": {"r²SCAN": 0.64, "LAK": 0.68, "HSE06": 0.62}}, {"nucleus": "⁷¹Ga of atom 13", "is": "a metal with a share of the trapped electrons", "neighbours": "O at 1.90, 1.93 and 1.96 Å; nearest metal Ga at 2.42 Å", "from_the_defect_Å": 1.24, "in_the_perfect_film": "O at 1.86, 1.91, 1.97, 1.98 and 2.00 Å; nearest metal Ga at 2.91 Å", "moved_from_there_Å": 0.81, "s_electrons_gained_in_r²SCAN": 0.14, "in_the_perfect_film_in_r²SCAN": {"C_Q_MHz": 10.8, "η": 0.49}, "C_Q_MHz": {"r²SCAN": 14.4, "LAK": -15.2, "HSE06": 15.3}, "η": {"r²SCAN": 0.96, "LAK": 0.97, "HSE06": 0.98}}, {"nucleus": "⁷¹Ga of atom 47", "is": "a metal with a share of the trapped electrons", "neighbours": "O at 1.94, 1.94, 1.95 and 2.22 Å; nearest metal Ga at 2.42 Å", "from_the_defect_Å": 1.72, "in_the_perfect_film": "O at 1.84, 1.88, 1.91, 1.95 and 2.07 Å; nearest metal In at 3.08 Å", "moved_from_there_Å": 0.12, "s_electrons_gained_in_r²SCAN": 0.11, "in_the_perfect_film_in_r²SCAN": {"C_Q_MHz": -9.7, "η": 0.98}, "C_Q_MHz": {"r²SCAN": -18.4, "LAK": -19.9, "HSE06": -19.6}, "η": {"r²SCAN": 0.3, "LAK": 0.28, "HSE06": 0.29}}], "other_atoms_within_4_Å": {"columns": "the atom (and its neighbours), its distance from the defect in Å, C_Q in MHz in the perfect film in r²SCAN, the same here in r²SCAN, LAK and HSE06, and η here in r²SCAN", "rows": ["O 132 (In2Ga) 2.75 4.69 5.62 5.22 5.84 0.32", "O 113 (Ga2Zn) 2.83 5.27 4.23 3.94 4.44 0.46", "O 142 (InGa2) 2.84 5.05 4.81 4.41 5.04 0.17", "O 111 (InGa2) 2.95 2.49 2.73 2.50 2.84 0.79", "Ga 58 (4 O) 3.00 21.1 -19.3 -19.2 -20.0 0.86", "O 120 (In2GaZn) 3.03 -1.71 2.58 2.42 2.76 0.71", "O 137 (InGa2, was In2Ga2) 3.10 -3.23 -2.98 -2.87 -3.10 0.80", "Zn 71 (4 O) 3.14 -34.1 -33.2 -33.4 -34.5 0.62", "O 86 (InGaZn2) 3.26 4.64 3.90 3.79 3.89 0.45", "O 151 (GaZn2) 3.41 -3.27 -3.31 -3.18 -3.42 0.85", "Ga 19 (4 O) 3.52 20.9 22.3 22.3 22.9 0.75", "O 100 (Ga3) 3.54 5.23 5.31 4.91 5.54 0.64", "Zn 60 (4 O) 3.73 17.9 19.0 19.2 19.2 0.69", "O 140 (Ga2Zn) 3.79 5.82 5.33 4.82 5.57 0.37", "Ga 54 (4 O) 3.82 21.5 20.6 20.6 21.3 0.45", "O 147 (Ga2Zn) 3.88 5.65 5.70 5.38 5.86 0.44", "Ga 12 (4 O) 3.89 -12.7 -12.0 -12.0 -12.4 0.69", "In 7 (6 O) 3.97 -105 -163 -162 -171 0.40"]}, "run_times": ["r²SCAN ground state, with core levels and field gradients, in VASP, 2 runs (173 to 174 atoms): 746 to 761 s each on 16 vCPUs (AMD EPYC).", "LAK ground state, with core levels and field gradients, in VASP (173 atoms): 693 s on 16 vCPUs (Intel Xeon).", "HSE06 ground state, with core levels and field gradients, in VASP (173 atoms): 3,451 s on 16 vCPUs (AMD EPYC)."]}